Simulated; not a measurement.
{"formula": "CaPd2GaSi", "space_group": "P4/nmm", "property": "orbital make-up of the electronic states", "method": {"name": "r²SCAN, with Löwdin's projections of the states", "program": "our DFT code", "known_error": "In our tests on 61 crystals, our DFT code and VASP agreed within 0.05 eV on a centre and 1 point on a share nine times in ten, but another choice of orbitals often changes a share by 10 to 60% of itself, and typically moves a centre by 0.1 eV, or by 0.3 for an early metal's d and 0.7 for a metal's p."}, "notes": ["Our DFT code projects the states on free atoms' orbitals, made orthogonal by Löwdin's method, and our own script averages over energy, so counts and shares are approximate.", "A shell's centre is the mean energy of the middle 80% of its filled states, over all its element's atoms, and its marks are the means around their 10% and 90% points. Its count includes its share of the bonds, so a formally empty shell has one too.", "Energies are from the Fermi level, and states are counted down to −12 eV, or −17 for Ga 4s, Ga 4p and Si 3p. A shell may have gaps between its marks, so its centre is a mean and needn't be a level. Weight in a distant band can pull a mark far out, and the centre too.", "Densities of states are of both spins, and are converged to about 5%, except beside narrow peaks and in dips. Those at the Fermi level are averaged over about 0.1 eV, so beside a steep edge they take in its tail.", "The rest of the states lies in shells that aren't named, such as most elements' outer s, or in no orbital, as between the atoms. Most metals' empty p shells aren't projected on, so their neighbours' counts and shares take in part of that weight.", "The empty d shell of Ca is projected on for the shares, and not for the counts.", "The d shell of Ca is wide enough to take in part of the neighbours' states, so its weight at the Fermi level can be too high."], "structure": {"origin_choice": 2, "cell": {"a": 4.199, "c": 10.242}, "sites": [["Ca", "2c", 0.25, 0.25, 0.2462], ["Pd", "2a", 0.75, 0.25, 0], ["Pd", "2c", 0.25, 0.25, 0.6445], ["Ga", "2b", 0.75, 0.25, 0.5], ["Si", "2c", 0.25, 0.25, 0.877]], "relaxed_in": "r²SCAN", "starting_structure": "a calculated one from the Open Quantum Materials Database"}, "values": {"filled_shells": {"Pd 4d": {"electrons_per_atom": 9.3, "centre_eV": -3.85, "lower_mark_eV": -5.4, "upper_mark_eV": -2.4}, "Ga 4s": {"electrons_per_atom": 1.2, "centre_eV": -6.47, "lower_mark_eV": -9.0, "upper_mark_eV": -1.5}, "Ga 4p": {"electrons_per_atom": 2.3, "centre_eV": -3.08, "lower_mark_eV": -7.2, "upper_mark_eV": -0.3}, "Si 3p": {"electrons_per_atom": 3.1, "centre_eV": -3.42, "lower_mark_eV": -5.6, "upper_mark_eV": -0.5}}, "states_at_the_fermi_level_per_eV_per_atom": 0.53, "mean_states_per_eV_per_atom_in_ranges_from_the_fermi_level": {"−1.5 to 0 eV": 0.41, "−0.3 to 0 eV": 0.53, "0 to 0.3 eV": 0.51, "0 to 1.5 eV": 0.4}, "shares_at_the_fermi_level_percent": {"Ga 4p": 25, "Si 3p": 22, "Pd 4d": 22, "Ca 3d": 18, "Ga 4s": 2, "the rest": 11}, "states_at_the_fermi_level_per_eV_per_atom_of_its_element": {"Ca 3d": 0.46, "Pd 4d": 0.29, "Ga 4s": 0.059, "Ga 4p": 0.67, "Si 3p": 0.59}}, "ground_state": {"method": "r²SCAN", "program": "our DFT code", "energy_above_hull_meV_per_atom": 4, "magnetic_order": "none"}, "notes_on_the_results": {"notes": ["Within 1.5 eV of the Fermi level the density of states, per eV and atom and averaged over about 0.1 eV, is highest (0.53) at −0.15 eV. Within 1.5 eV of the Fermi level it is lowest (0.26) at −1.35 eV."]}, "run_times": {"this_property": ["Our DFT code, r²SCAN single point with density of states, 2 runs (10 atoms, 324 k-points, 1,792-point k-mesh for the density of states): 16 to 18 s each on 16 vCPUs (AMD EPYC).", "Of these, the runs added for the analysis of the shells (methods run: r²SCAN) used 4.3 vCPU-minutes.", "Of these, the runs added for the analysis of the Fermi level (methods run: r²SCAN) used 4.8 vCPU-minutes.", "A calculation may also rest on runs that weren't added for it."]}}